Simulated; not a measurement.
{"material": "amorphous Ge₃₆Si₁₄Se₅₀", "nominal_atomic_percent": {"Ge": 36.0, "Se": 50.0, "Si": 14.0}, "how_its_cells_were_made": "A learned potential (a NEP) cooled 6 melts of about 100 atoms (starting temperature 1200 K) at 0.7 K/ps, under 0.3 GPa, and another, PET-MAD, annealed them. VASP, in r²SCAN+rVV10 without spin, then relaxed each glass's atoms and volume at 0 K. The melts were cooled under a load, which was chosen to bring six trial glasses near their measured densities. So fast a quench leaves more disorder than a real glass has, and the composition may really crystallise or unmix.", "cell": "Number 4 of 6. One cell's values scatter about the glass's.", "atoms_in_the_cell": {"Ge": 36, "Se": 50, "Si": 14}, "structure": {"method": "A learned potential's quench, last relaxed in r²SCAN+rVV10 by our DFT code.", "cubic_cell_side_angstrom": 13.95, "positions_angstrom": {"Ge": [[2.74, 5.15, 9.74], [4.02, 12.72, 12.14], [8.71, 2.03, 5.03], [11.49, 6.33, 7.26], [1.8, 10.9, 7.0], [12.3, 2.77, 12.68], [4.6, 13.14, 5.89], [4.48, 1.0, 13.21], [0.81, 2.59, 12.28], [9.43, 5.02, 8.22], [5.24, 8.98, 0.01], [1.54, 1.16, 5.91], [2.95, 1.43, 3.97], [11.5, 4.19, 10.75], [5.36, 10.81, 11.24], [1.51, 1.6, 10.18], [10.55, 1.03, 13.63], [11.53, 13.0, 2.92], [13.21, 11.35, 13.36], [5.02, 2.71, 4.35], [3.42, 5.1, 13.44], [1.11, 13.05, 13.26], [2.09, 1.3, 13.93], [5.78, 10.91, 5.65], [2.47, 7.66, 9.04], [6.51, 0.91, 5.24], [10.44, 10.29, 5.31], [5.63, 4.47, 12.3], [9.1, 10.65, 3.11], [3.38, 2.78, 8.94], [1.62, 2.29, 2.14], [6.52, 10.81, 3.22], [13.17, 2.84, 2.18], [2.89, 4.29, 1.75], [6.65, 1.94, 0.35], [5.34, 12.67, 1.69]], "Se": [[10.04, 9.58, 12.14], [13.06, 5.0, 9.0], [9.85, 2.41, 2.93], [2.1, 5.92, 3.29], [4.19, 7.53, 7.19], [10.22, 0.91, 6.5], [13.62, 8.03, 1.13], [9.68, 8.48, 1.92], [7.23, 9.13, 8.77], [8.13, 5.54, 2.71], [5.21, 3.79, 2.2], [8.18, 1.03, 12.09], [5.8, 8.53, 2.53], [0.61, 7.73, 7.28], [11.79, 5.77, 3.91], [3.46, 13.05, 3.69], [12.65, 0.67, 1.28], [6.99, 7.28, 13.38], [2.14, 9.46, 3.19], [1.34, 3.37, 6.85], [10.16, 11.82, 9.02], [12.42, 4.4, 0.51], [11.69, 13.1, 12.14], [12.67, 9.23, 4.64], [13.24, 1.19, 9.22], [4.71, 6.13, 10.72], [1.42, 4.94, 12.02], [2.45, 13.45, 7.38], [13.59, 8.31, 10.99], [3.77, 10.82, 8.75], [13.35, 0.42, 5.24], [9.93, 3.01, 9.44], [7.13, 5.43, 8.78], [2.82, 11.45, 13.8], [11.1, 8.51, 8.56], [1.87, 13.19, 10.85], [10.27, 6.2, 11.47], [7.02, 0.41, 2.21], [4.74, 2.38, 11.19], [13.81, 11.18, 8.54], [4.83, 4.63, 5.81], [8.67, 4.39, 5.89], [7.85, 11.99, 6.41], [13.62, 11.76, 1.97], [9.87, 12.09, 1.36], [3.04, 7.52, 13.82], [6.64, 12.62, 9.9], [6.61, 1.83, 7.59], [6.88, 11.49, 13.33], [9.21, 8.02, 5.55]], "Si": [[7.61, 7.42, 1.57], [11.32, 8.12, 10.86], [12.01, 2.17, 5.92], [13.81, 9.63, 2.78], [6.64, 4.01, 7.06], [1.8, 7.64, 1.86], [13.23, 2.96, 7.81], [7.99, 11.26, 8.54], [5.21, 9.49, 7.58], [13.44, 8.99, 8.75], [9.75, 6.86, 3.69], [11.61, 3.44, 3.91], [10.02, 11.74, 11.3], [7.99, 12.79, 11.84]]}}, "density": {"method": "The volume that VASP's r²SCAN+rVV10 gave after the learned potential's quench.", "known_error": "It was about 4% under the measured density in 32 chalcogenide glasses and films.", "g_per_cm3": 4.25}, "thermal_conductivity": {"method": "Calculated by the harmonic theory of Allen and Feldman, in r²SCAN+rVV10 without spin, by our plane-wave PAW DFT code. That relaxed the cell's atoms again at its volume, to 0.003 eV/Å, and found its force constants by perturbation theory, at 300 eV and Γ. They were interpolated to 4×4×4 wavevectors, with the long-ranged forces of the Born charges. A mode's diffusivity sums its couplings to the others by the heat flux, and we gave that sum's delta function a Gaussian's standard deviation of 0.47 meV, which is four spacings of the lower half of the modes. The modes have Bose–Einstein statistics, and the structure is frozen at every temperature. Anharmonicity, the long free paths of sound waves, any electrons' heat and a film's interfaces are left out.", "known_error": "It usually reads low, and it failed its check on changes. For about 35 chalcogenide glasses and films at room temperature, it gave a median of about 0.75 of the measured value, and 0.6 to 1.15 for eight in ten. Most bulk selenides read about 0.7, as did Ge₂Sb₂Te₅, the best-measured film, while one laboratory's films and two Te-rich glasses mostly read high. It followed the changes among bulk Ge–Ga–Se glasses, but among like tellurides it did worse than assuming none. Other temperatures are unchecked, and many such glasses soften or crystallise below 600 K.", "at_300_k_w_per_m_k": 0.18, "along_x_y_and_z_at_300_k_w_per_m_k": [0.209, 0.175, 0.157], "by_temperature_w_per_m_k": {"100 K": 0.158, "150 K": 0.17, "200 K": 0.176, "250 K": 0.179, "300 K": 0.18, "400 K": 0.182, "500 K": 0.183, "600 K": 0.183}}, "dielectric_response": {"method": "Perturbation theory in r²SCAN+rVV10 by our DFT code, on one shifted k-point, with the ions' part from the harmonic modes at Γ. One soft mode can dominate that part in a cell.", "known_error": "These weren't checked against measurements, and defect levels in a quenched cell's gap can inflate them. In 99 chalcogenide cells the electronic constant was a median 6% above that of a method in VASP, and the static one 9%. In this cell, the program warned that the k-points may be too few for this response.", "electronic_dielectric_constant": 9.02, "static_dielectric_constant": 16.4, "mean_born_charges_e": {"Ge": 1.48, "Se": -1.71, "Si": 2.31}}, "run_times": ["r²SCAN+rVV10 relaxation, perturbation theory with a field and Allen–Feldman sums in our DFT code (100 atoms): 845 s on 16 vCPUs (AMD EPYC)."]}